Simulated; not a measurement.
{"series": "The Ge–Mo system: Hall coefficients", "what_changes": "the structure, and the share of Mo where the formulas differ", "about": "These values are gathered from the members' own records, and the series may have further members that aren't given here. A pair of members is compared in the methods that have both. The methods disagree on it if two put it in opposite orders, each by more than any stated margin, and it's otherwise too close to tell if one is within that margin. Signs are counted likewise. A percentage is null where the mean size is within the margin. Agreement between methods doesn't show that they're right.", "quantities": [{"quantity": "the mean weak-field Hall coefficient at 295 K, for equal mean free paths, in 1e-10 m³/C", "methods_and_checks": ["Plane-wave PAW DFT, on perfect crystals at zero pressure, some of which may really be disordered, or stable only at another pressure or temperature. The main method is r²SCAN. Every method takes the main one's 0 K lattice. The transport is semiclassical, and the scattering isn't calculated: all states are assumed to have equal paths. The mean is a third of the Hall tensor's trace, and is negative for electrons. Our Hall coefficients missed their lab check, which was fixed beforehand for equal paths. In 15 nonmagnetic compounds at room temperature, two of them silicides and none an aluminide, the main method's differed from the measured ones by a median 59%, with one sign wrong, and 5 of 14 elements' signs were wrong too. For equal times the compounds' differed by 57%, with no sign wrong. With the phonons' own scattering they differed by 39%, with no sign wrong, in the 14 that gave a value. Most of the measurements are of films or were read off figures, and three doubtful ones were left out. Other studies of three of our worst misses, which we looked for only afterwards, differ from those used by up to tenfold and lie nearer to ours, so these figures may overstate our errors up to twofold."], "members": [{"member": "MoGe2 (I4/mmm)", "note": "The mean Hall coefficient's sign depends on the scattering: r²SCAN's for equal paths is the opposite of that for equal times and the phonons' own scattering in r²SCAN, PBEsol and RPBE, and so may be wrong. In r²SCAN its bands' parts of the mean Hall coefficient for equal paths nearly cancel, so unequal scattering could change even its sign.", "r²SCAN": -2.12, "PBEsol": -2.83, "LAK": 5.73, "HSE06": 8.2, "r²SCAN with spin–orbit coupling": -2.2}, {"member": "MoGe2 (Pnma)", "note": "In HSE06 its Fermi surface is small, so a slight shift of its bands or slight doping could change these values greatly. For a field along at least one axis, the Hall coefficient's sign depends on the scattering. In r²SCAN its bands' parts of the mean Hall coefficient for equal paths nearly cancel, so unequal scattering could change even its sign.", "r²SCAN": -8.46, "PBEsol": -6.6, "LAK": -10.6, "HSE06": -11.7, "r²SCAN with spin–orbit coupling": -6.14}, {"member": "Mo5Ge3 (I4/mcm)", "note": "In HSE06 the program warned of a possible lower state, with a gap or unpaired spins, though true metals can get that warning too. None was searched for.", "r²SCAN": -3.51, "PBEsol": -3.08, "LAK": -3.31, "HSE06": -2.83, "r²SCAN with spin–orbit coupling": -3.23}, {"member": "Mo3Ge (Pm-3n)", "note": "In HSE06 the program warned of a possible lower state, with a gap or unpaired spins, though true metals can get that warning too. None was searched for. The mean Hall coefficient's sign depends on the scattering: r²SCAN's for equal paths is the opposite of that for equal times and the phonons' own scattering in r²SCAN, and so may be wrong. In r²SCAN its bands' parts of the mean Hall coefficient for equal paths nearly cancel, so unequal scattering could change even its sign.", "r²SCAN": -0.496, "PBEsol": -0.561, "LAK": -0.419, "HSE06": -0.314, "r²SCAN with spin–orbit coupling": -0.393}], "agreement": {"margin": 0.05, "all methods": {"on_each_member's_sign": {"agree": 3, "disagree": 1}, "on_each_pair's_order": {"agree": 5, "disagree": 1}}, "PBEsol against r²SCAN": {"on_each_member's_sign": {"agree": 4, "disagree": 0}, "on_each_pair's_order": {"agree": 6, "disagree": 0}, "mean_difference": 0.379, "mean_absolute_difference_as_percent_of_the_mean_size": 21.0, "mean_absolute_difference_in_changes_between_members_as_percent_of_their_mean_size": 32.5}, "LAK against r²SCAN": {"on_each_member's_sign": {"agree": 3, "disagree": 1}, "on_each_pair's_order": {"agree": 5, "disagree": 1}, "mean_difference": 1.5, "mean_absolute_difference_as_percent_of_the_mean_size": 70.4, "mean_absolute_difference_in_changes_between_members_as_percent_of_their_mean_size": 119.0}, "HSE06 against r²SCAN": {"on_each_member's_sign": {"agree": 3, "disagree": 1}, "on_each_pair's_order": {"agree": 5, "disagree": 1}, "mean_difference": 1.99, "mean_absolute_difference_as_percent_of_the_mean_size": 98.9, "mean_absolute_difference_in_changes_between_members_as_percent_of_their_mean_size": 162.9}, "r²SCAN with spin–orbit coupling against r²SCAN": {"on_each_member's_sign": {"agree": 4, "disagree": 0}, "on_each_pair's_order": {"agree": 6, "disagree": 0}, "mean_difference": 0.656, "mean_absolute_difference_as_percent_of_the_mean_size": 19.1, "mean_absolute_difference_in_changes_between_members_as_percent_of_their_mean_size": 29.2}}}, {"quantity": "the mean weak-field Hall coefficient at 295 K, for equal relaxation times, in 1e-10 m³/C", "methods_and_checks": ["Plane-wave PAW DFT, on perfect crystals at zero pressure, some of which may really be disordered, or stable only at another pressure or temperature. The main method is r²SCAN. Every method takes the main one's 0 K lattice. The transport is semiclassical, and the scattering isn't calculated: all states are assumed to have equal times. The mean is a third of the Hall tensor's trace, and is negative for electrons. Our Hall coefficients missed their lab check, which was fixed beforehand for equal paths. In 15 nonmagnetic compounds at room temperature, two of them silicides and none an aluminide, the main method's differed from the measured ones by a median 59%, with one sign wrong, and 5 of 14 elements' signs were wrong too. For equal times the compounds' differed by 57%, with no sign wrong. With the phonons' own scattering they differed by 39%, with no sign wrong, in the 14 that gave a value. Most of the measurements are of films or were read off figures, and three doubtful ones were left out. Other studies of three of our worst misses, which we looked for only afterwards, differ from those used by up to tenfold and lie nearer to ours, so these figures may overstate our errors up to twofold."], "members": [{"member": "MoGe2 (I4/mmm)", "note": "The mean Hall coefficient's sign depends on the scattering: r²SCAN's for equal paths is the opposite of that for equal times and the phonons' own scattering in r²SCAN, PBEsol and RPBE, and so may be wrong. In r²SCAN its bands' parts of the mean Hall coefficient for equal paths nearly cancel, so unequal scattering could change even its sign.", "r²SCAN": 13.8, "PBEsol": 10.8, "LAK": 15.1, "HSE06": 22.9, "r²SCAN with spin–orbit coupling": 14.0}, {"member": "MoGe2 (Pnma)", "note": "In HSE06 its Fermi surface is small, so a slight shift of its bands or slight doping could change these values greatly. For a field along at least one axis, the Hall coefficient's sign depends on the scattering. In r²SCAN its bands' parts of the mean Hall coefficient for equal paths nearly cancel, so unequal scattering could change even its sign.", "r²SCAN": -51.5, "PBEsol": -34.7, "LAK": -73.5, "HSE06": -102.0, "r²SCAN with spin–orbit coupling": -44.0}, {"member": "Mo5Ge3 (I4/mcm)", "note": "In HSE06 the program warned of a possible lower state, with a gap or unpaired spins, though true metals can get that warning too. None was searched for.", "r²SCAN": -1.5, "PBEsol": -1.26, "LAK": -1.32, "HSE06": -0.626, "r²SCAN with spin–orbit coupling": -1.49}, {"member": "Mo3Ge (Pm-3n)", "note": "In HSE06 the program warned of a possible lower state, with a gap or unpaired spins, though true metals can get that warning too. None was searched for. The mean Hall coefficient's sign depends on the scattering: r²SCAN's for equal paths is the opposite of that for equal times and the phonons' own scattering in r²SCAN, and so may be wrong. In r²SCAN its bands' parts of the mean Hall coefficient for equal paths nearly cancel, so unequal scattering could change even its sign.", "r²SCAN": 0.236, "PBEsol": 0.24, "LAK": 0.302, "HSE06": 0.615, "r²SCAN with spin–orbit coupling": 0.572}], "agreement": {"margin": 0.05, "all methods": {"on_each_member's_sign": {"agree": 4, "disagree": 0}, "on_each_pair's_order": {"agree": 6, "disagree": 0}}, "PBEsol against r²SCAN": {"on_each_member's_sign": {"agree": 4, "disagree": 0}, "on_each_pair's_order": {"agree": 6, "disagree": 0}, "mean_difference": 3.51, "mean_absolute_difference_as_percent_of_the_mean_size": 29.9, "mean_absolute_difference_in_changes_between_members_as_percent_of_their_mean_size": 30.2}, "LAK against r²SCAN": {"on_each_member's_sign": {"agree": 4, "disagree": 0}, "on_each_pair's_order": {"agree": 6, "disagree": 0}, "mean_difference": -5.11, "mean_absolute_difference_as_percent_of_the_mean_size": 35.1, "mean_absolute_difference_in_changes_between_members_as_percent_of_their_mean_size": 35.4}, "HSE06 against r²SCAN": {"on_each_member's_sign": {"agree": 4, "disagree": 0}, "on_each_pair's_order": {"agree": 6, "disagree": 0}, "mean_difference": -10.0, "mean_absolute_difference_as_percent_of_the_mean_size": 90.8, "mean_absolute_difference_in_changes_between_members_as_percent_of_their_mean_size": 90.7}, "r²SCAN with spin–orbit coupling against r²SCAN": {"on_each_member's_sign": {"agree": 4, "disagree": 0}, "on_each_pair's_order": {"agree": 6, "disagree": 0}, "mean_difference": 2.01, "mean_absolute_difference_as_percent_of_the_mean_size": 12.0, "mean_absolute_difference_in_changes_between_members_as_percent_of_their_mean_size": 11.4}}}, {"quantity": "the mean weak-field Hall coefficient at 295 K, for the phonons' own scattering, in 1e-10 m³/C", "methods_and_checks": ["Plane-wave PAW DFT, on perfect crystals at zero pressure, some of which may really be disordered, or stable only at another pressure or temperature. The main method is r²SCAN. The linearised Boltzmann equation was solved at 295 K, at each functional's own 0 K lattice and without spin–orbit coupling, with harmonic phonons and their couplings from density-functional perturbation theory. It leaves out thermal expansion, anharmonicity, defects and all other scattering. The mean is a third of the Hall tensor's trace, and is negative for electrons. Our Hall coefficients missed their lab check, which was fixed beforehand for equal paths. In 15 nonmagnetic compounds at room temperature, two of them silicides and none an aluminide, the main method's differed from the measured ones by a median 59%, with one sign wrong, and 5 of 14 elements' signs were wrong too. For equal times the compounds' differed by 57%, with no sign wrong. With the phonons' own scattering they differed by 39%, with no sign wrong, in the 14 that gave a value. Most of the measurements are of films or were read off figures, and three doubtful ones were left out. Other studies of three of our worst misses, which we looked for only afterwards, differ from those used by up to tenfold and lie nearer to ours, so these figures may overstate our errors up to twofold."], "members": [{"member": "MoGe2 (I4/mmm)", "r²SCAN": 14.0, "PBEsol": 6.59, "RPBE": 5.88}, {"member": "Mo3Ge (Pm-3n)", "note": "In HSE06 the program warned of a possible lower state, with a gap or unpaired spins, though true metals can get that warning too. None was searched for.", "r²SCAN": 0.54}]}, {"quantity": "the transverse magnetoresistance at 295 K, in 10 T and for a path of 10 nm, in %", "methods_and_checks": ["Plane-wave PAW DFT, on perfect crystals at zero pressure, some of which may really be disordered, or stable only at another pressure or temperature. The main method is r²SCAN. Every method takes the main one's 0 K lattice. The transport is semiclassical, and the scattering isn't calculated: all states are assumed to have equal paths. It's a mean over three axes at right angles, and has no lab check."], "members": [{"member": "MoGe2 (I4/mmm)", "r²SCAN": 0.9, "PBEsol": 1.2, "LAK": 0.54, "HSE06": 0.64, "r²SCAN with spin–orbit coupling": 0.91}, {"member": "MoGe2 (Pnma)", "note": "In HSE06 its Fermi surface is small, so a slight shift of its bands or slight doping could change these values greatly.", "r²SCAN": 3.0, "PBEsol": 2.6, "LAK": 3.5, "HSE06": 4.5, "r²SCAN with spin–orbit coupling": 2.8}, {"member": "Mo5Ge3 (I4/mcm)", "note": "In HSE06 the program warned of a possible lower state, with a gap or unpaired spins, though true metals can get that warning too. None was searched for.", "r²SCAN": 2.6, "PBEsol": 2.8, "LAK": 2.6, "HSE06": 2.4, "r²SCAN with spin–orbit coupling": 2.2}, {"member": "Mo3Ge (Pm-3n)", "note": "In HSE06 the program warned of a possible lower state, with a gap or unpaired spins, though true metals can get that warning too. None was searched for.", "r²SCAN": 2.2, "PBEsol": 2.1, "LAK": 2.1, "HSE06": 2.0, "r²SCAN with spin–orbit coupling": 2.0}], "agreement": {"margin": 0.01, "all methods": {"on_each_member's_sign": {"agree": 4, "disagree": 0}, "on_each_pair's_order": {"agree": 5, "disagree": 1}}, "PBEsol against r²SCAN": {"on_each_member's_sign": {"agree": 4, "disagree": 0}, "on_each_pair's_order": {"agree": 5, "disagree": 1}, "mean_difference": 0.0, "mean_absolute_difference_as_percent_of_the_mean_size": 11.5, "mean_absolute_difference_in_changes_between_members_as_percent_of_their_mean_size": 35.8}, "LAK against r²SCAN": {"on_each_member's_sign": {"agree": 4, "disagree": 0}, "on_each_pair's_order": {"agree": 6, "disagree": 0}, "mean_difference": 0.01, "mean_absolute_difference_as_percent_of_the_mean_size": 11.0, "mean_absolute_difference_in_changes_between_members_as_percent_of_their_mean_size": 40.0}, "HSE06 against r²SCAN": {"on_each_member's_sign": {"agree": 4, "disagree": 0}, "on_each_pair's_order": {"agree": 6, "disagree": 0}, "mean_difference": 0.21, "mean_absolute_difference_as_percent_of_the_mean_size": 24.8, "mean_absolute_difference_in_changes_between_members_as_percent_of_their_mean_size": 78.8}, "r²SCAN with spin–orbit coupling against r²SCAN": {"on_each_member's_sign": {"agree": 4, "disagree": 0}, "on_each_pair's_order": {"agree": 6, "disagree": 0}, "mean_difference": -0.198, "mean_absolute_difference_as_percent_of_the_mean_size": 9.3, "mean_absolute_difference_in_changes_between_members_as_percent_of_their_mean_size": 18.4}}}]}